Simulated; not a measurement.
{"formula": "Cu8As2P", "space_group": "Immm", "property": "optical response and colour of a metal", "method": {"name": "r²SCAN", "program": "dft", "known_error": "In our tests on 21 metals, its reflectance near 633 nm missed the measured one by 4 percentage points in the median, but by 19 to 28 in copper, TiN and AuAl₂, and in an earlier test by 38 in VN."}, "notes": ["The spectrum is that of independent particles, without local fields or spin–orbit coupling. The free electrons' damping isn't calculated, but taken as 0.1 eV. The transitions between bands are smeared by 0.1 eV, and their lifetimes, which would smooth peaks and dips, are left out.", "A reflectance is a flat surface's at normal incidence, and the colour is that of its mirror reflection in daylight. They and ε are means over polarisations. The film is free-standing and has that mean ε, and the sunlight is AM1.5G. The sphere is far smaller than the wavelength, and a value for a range is a mean over photon energy. The dip is the lowest clear local minimum from 390 to 750 nm, and its place is only rough.", "r²SCAN puts the filled d bands of Cu too high, so any transitions from them begin too low, in a true metal by some tenths of an eV.", "The lowest plasmon is taken as the first energy at which ε₁ rises through zero with an ε₂ under 2, or under 5 if that zero is sharp. The strongest peak of energy loss can lie far higher. Over 8 eV ε₁ often grazes zero, so the plasmon can be many eV wide, and another zero could have counted. Its energy hasn't been tested against measurement."], "values": {"unscreened_plasma_energy_of_free_electrons_eV": 4.75, "least_unscreened_plasma_energy_over_polarisations_eV": 4.42, "polarisation_of_plasmon_and_onset": "along a", "lowest_plasmon_eV": 17.2, "interband_onset_eV": null, "reflectance_percent": {"450 nm": 43, "550 nm": 54, "633 nm": 57, "650 nm": 57}, "permittivity_at_633_nm": {"ε1": -6.3, "ε2": 18}, "dip_in_reflectance": {"wavelength_nm": 430, "reflectance_percent": 41}, "interband_ε2": {"0.5 eV": 65, "0.75 eV": 45, "1 eV": 30, "1.25 eV": 26, "1.5 eV": 24, "2 eV": 17, "3 eV": 12, "5 eV": 7.8}, "plasmonic_quality_−ε1/ε2_at_633_nm": 0.35, "colour_CIELAB": {"L*": 78, "a*": 0, "b*": 9, "C*": 9}, "sunlight_absorbed_by_an_opaque_piece_percent": 41, "daylight_through_a_10_nm_film_percent": 31, "width_of_hyperbolic_range_eV": 0.0, "absorption_of_a_small_sphere_in_water_um2_per_um3": {"400 to 700 nm": 17, "700 to 1350 nm": 6.2}, "mean_interband_ε2_from_800_to_2500_nm": 36}, "structure": {"cell": {"a": 3.801, "b": 6.8, "c": 11.261}, "sites": [["Cu", "4g", 0, 0.2295, 0], ["Cu", "4i", 0, 0, 0.1843], ["Cu", "8l", 0, 0.257, 0.3443], ["As", "4j", 0.5, 0, 0.3424], ["P", "2b", 0, 0.5, 0.5]], "relaxed_in": "r²SCAN", "starting_structure": "a calculated one from the Alexandria database"}, "ground_state": {"method": "r²SCAN", "program": "dft", "energy_above_hull_meV_per_atom": 97, "magnetic_order": "none"}, "notes_on_the_results": {"notes": ["The free electrons' plasma energy is 4.75 eV (5.0 along a, 4.4 along b and 4.8 along c). The plasmon is given for light polarised along a, where the crystal conducts best. That polarisation's ε₁ first rises through zero at 1.77 eV, but with an ε₂ of 14 that is too damped to count as a plasmon. The lowest zero that is sharp, or has little loss, is the plasmon at 17.20 eV.", "Up to 8 eV, the mean ε₂ of the transitions between bands has a local peak of 14 at 3.4 eV. For light polarised along a, the ε₂ of the transitions between bands is already over 1 at 0.3 eV, the lowest energy that is looked at, so no onset is given. A clear window, in which it stays under 1 just above the plasmon, is looked for only where the plasmon lies under 5 eV.", "At 633 nm, by axis, ε is 1.1 + 14i along a, −20 + 25i along b and −0.64 + 15i along c. Depending on the polarisation, it reflects 47% along a, 74% along b and 50% along c, a contrast of 27 points.", "The absorption of a small sphere of it in water has no strong, clear peak between 0.5 and 5 eV, but rises to 65 μm² per μm³ by 5 eV. The sphere's plasmon needs ε₁ near −3.5 and a small ε₂.", "From 1.71 eV to 3.92 eV, ε₁ is negative for one polarisation and positive for another, and that is the widest of several such stretches. But to count as hyperbolic it has to be larger in size than ε₂ in both, and no such range is 0.05 eV wide. Within that stretch it comes nearest at 2.74 eV, where ε is 3.8 + 11i along a, −3.2 + 9.1i along b and 1.9 + 12i along c."]}, "run_times": {"this_property": ["r²SCAN single point with independent-particle optics (11 atoms, 384 k-points, 141 bands, k·p interpolation between the k-points): 3.9 min on 4 vCPUs (Intel Xeon)."]}}